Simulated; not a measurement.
{"formula": "PrRu2Al10", "space_group": "Cmcm", "property": "optical response and colour of a metal", "method": {"name": "r²SCAN", "program": "our DFT code", "known_error": "In our tests on 21 metals, its reflectance near 633 nm missed the measured one by 4 percentage points in the median, but by 19 to 28 in copper, TiN and AuAl₂, and in an earlier test by 38 in VN."}, "notes": ["The spectrum is that of independent particles, without local fields or spin–orbit coupling. The free electrons' damping isn't calculated, but taken as 0.1 eV. The transitions between bands are smeared by 0.1 eV, and their lifetimes, which would smooth peaks and dips, are left out.", "A reflectance is a flat surface's at normal incidence, and the colour is that of its mirror reflection in daylight. They and ε are means over polarisations. The film is free-standing and has that mean ε, and the sunlight is AM1.5G. The sphere is far smaller than the wavelength, and a value for a range is a mean over photon energy.", "The 4f electrons of Pr are held in the core, so every transition from or to them is missing.", "The lowest plasmon is taken as the first energy at which ε₁ rises through zero with an ε₂ under 2, or under 5 if that zero is sharp. The strongest peak of energy loss can lie far higher. Over 8 eV ε₁ often grazes zero, so the plasmon can be many eV wide, and another zero could have counted. Its energy hasn't been tested against measurement.", "The remaining notes are on the crystal's structure and ground state.", "Pr is calculated as trivalent, with its 4f electrons held in the core, so their moment and levels are left out. Its PAW file is pslibrary's, regenerated with an added f projector that was set by agreement with VASP."], "structure": {"cell": {"a": 9.085, "b": 10.265, "c": 9.149}, "sites": [["Pr", "4c", 0, 0.1231, 0.25], ["Ru", "8d", 0.25, 0.25, 0], ["Al", "8e", 0.2287, 0, 0], ["Al", "8f", 0, 0.1624, 0.6014], ["Al", "8f", 0, 0.3779, 0.0515], ["Al", "8g", 0.1484, 0.6304, 0.25], ["Al", "8g", 0.2274, 0.3645, 0.25]], "relaxed_in": "r²SCAN", "starting_structure": "a calculated one from the Materials Project"}, "values": {"unscreened_plasma_energy_of_free_electrons_eV": 2.23, "least_unscreened_plasma_energy_over_polarisations_eV": 2.07, "polarisation_of_plasmon_and_onset": "along b", "lowest_plasmon_eV": 16.8, "interband_onset_eV": null, "reflectance_percent": {"450 nm": 57, "550 nm": 59, "633 nm": 58, "650 nm": 58}, "permittivity_at_633_nm": {"ε1": 12, "ε2": 34}, "interband_ε2": {"0.5 eV": 42, "0.75 eV": 38, "1 eV": 31, "1.25 eV": 28, "1.5 eV": 26, "2 eV": 34, "3 eV": 21, "5 eV": 12}, "colour_CIELAB": {"L*": 81, "a*": 0, "b*": 2, "C*": 2}, "sunlight_absorbed_by_an_opaque_piece_percent": 43, "daylight_through_a_10_nm_film_percent": 14, "width_of_hyperbolic_range_eV": 0.0, "absorption_of_a_small_sphere_in_water_um2_per_um3": {"400 to 700 nm": 9.6, "700 to 1350 nm": 3.3}, "mean_interband_ε2_from_800_to_2500_nm": 32}, "ground_state": {"method": "r²SCAN", "program": "our DFT code", "energy_above_hull_meV_per_atom": 0, "magnetic_order_without_4f_moments": "none"}, "notes_on_the_results": {"notes": ["The free electrons' plasma energy is 2.23 eV (2.1 along a, 2.3 along b and 2.3 along c). The plasmon is given for light polarised along b, where the crystal conducts best. That polarisation's ε₁ first rises through zero at 0.32 eV, but with an ε₂ of 70 that is too damped to count as a plasmon. The lowest zero that is sharp, or has little loss, is the plasmon at 16.80 eV.", "Up to 8 eV, the mean ε₂ of the transitions between bands has a local peak of 34 at 2.0 eV. For light polarised along b, the ε₂ of the transitions between bands is already over 1 at 0.3 eV, the lowest energy that is looked at, so no onset is given. A clear window, in which it stays under 1 just above the plasmon, is looked for only where the plasmon lies under 5 eV.", "At 633 nm, depending on the polarisation, it reflects 59% along a, 55% along b and 61% along c, a contrast of 6 points.", "The absorption of a small sphere of it in water has no strong, clear peak between 0.5 and 5 eV, but rises to 44 μm² per μm³ by 5 eV. The sphere's plasmon needs ε₁ near −3.5 and a small ε₂.", "From 2.20 eV to 3.28 eV, ε₁ is negative for one polarisation and positive for another. But to count as hyperbolic it has to be larger in size than ε₂ in both, and no such range is 0.05 eV wide. Within that stretch it comes nearest at 2.68 eV, where ε is 0.34 + 25i along a, 3.4 + 24i along b and −3.7 + 25i along c."]}, "run_times": {"this_property": ["Our DFT code, r²SCAN single point with independent-particle optics (26 atoms, 150 k-points, 157 empty bands): 40 min on 4 vCPUs (AMD EPYC 9R45)."]}}